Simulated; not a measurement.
{"formula": "Ba3Pt7B2", "space_group": "R-3m", "property": "plasma frequency and Fermi velocity", "method": {"name": "r²SCAN", "program": "The DFT code and BoltzTraP2 26.3.1", "known_error": "In our tests on 28 metals, its plasma frequencies missed the measured ones by 13% in the median and were mostly too high, most of all in the magnets Fe and FeSn, at 1.7 and 2.6 times the measured."}, "notes": ["BoltzTraP2 interpolated the bands from 1887 irreducible k-points. The sums over the Fermi surface are at 300 K, without spin–orbit coupling. The plasma frequency is Drude's, unscreened. All electrons are taken to have one mean free path λ, which isn't calculated. Correlations that make electrons heavier are left out."], "values": {"plasma_frequency_eV": 2.95, "rms_fermi_velocity_1e5_m_per_s": 5.37, "resistivity_times_mean_free_path_1e-16_ohm_m2": 31.5, "lowest_plasma_frequency_eV": 2.34, "highest_plasma_frequency_eV": 3.89, "resistivity_times_mean_free_path_along_best_axis_1e-16_ohm_m2": 19.7, "resistivity_times_mean_free_path_along_worst_axis_1e-16_ohm_m2": 45.1}, "structure": {"cell": {"a": 5.702, "c": 23.686}, "sites": [["Ba", "3a", 0, 0, 0], ["Ba", "6c", 0, 0, 0.1437], ["Pt", "3b", 0, 0, 0.5], ["Pt", "18h", 0.1643, 0.8357, 0.3963], ["B", "6c", 0, 0, 0.3296]], "relaxed_in": "r²SCAN", "starting_structure": "a calculated one, made by putting other elements into a structure from the Materials Project or the Crystallography Open Database and relaxing it with the learned potential PET-OMat"}, "ground_state": {"method": "r²SCAN", "program": "dft", "energy_above_hull_meV_per_atom": 0, "magnetic_order": "none"}, "notes_on_the_results": {"notes": ["The plasma frequency is 2.34 eV in the ab plane and 3.89 along c, with a root mean square of 2.95. On their own k-mesh, these sums have 0.21 states per eV and atom at the Fermi level.", "The resistivity times λ is 45.1 × 10⁻¹⁶ Ω m² in the ab plane and 19.7 along c, with a harmonic mean of 31.5."]}, "run_times": {"this_property": ["r²SCAN single point with band energies (12 atoms, 196 k-points, bands at 40 k-points): 24 s on 4 vCPUs (AMD EPYC).", "r²SCAN single point with band energies, 7 runs (12 atoms, 196 k-points): from 14 s (bands at 133 k-points) to 36 s (bands at 826 k-points) on 16 vCPUs (AMD EPYC), summing to 3.2 min.", "BoltzTraP2, band interpolation and Boltzmann transport, 4 runs (12 atoms, 6 bands): from 3 s (133 irreducible k-points) to 22 s (1,887 irreducible k-points) on 4 vCPUs (AMD EPYC), summing to 36 s.", "Together these used 55 vCPU-minutes."]}}